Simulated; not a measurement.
{"material": "amorphous TaYO₄ on Si", "family": "amorphous insulators on silicon, germanium and other cubic channels", "design": {"channel": "Si", "host": "Y", "guest": "Ta", "share": 0.5, "nitrogen": 0}, "what": "one cell of amorphous TaYO₄", "formula": "Ta16Y16O64", "method": "Quenched from the melt with the learned potential PET-MAD, which also gave the vibrations, and relaxed with its cell in r²SCAN (our DFT code). The gap with vibrations is from one snapshot, so its difference from the gap at rest is noisy. A gap is at Γ. It passes over one filled level for every 20 anions, and up to as many empty ones that are spread over fewer than ten atoms. The optical permittivity is from r²SCAN in VASP.", "check_against_measurements": {"summary": "This method failed its check, against internal photoemission from one group on 12 channels and photoemission from seven groups on silicon. Between channels, a change in the insulator's conduction edge over the channel's valence edge was 0.68 eV off (root mean square), where 0.5 was allowed and predicting no change gives 0.70. A change of insulator was 0.69 eV off for electrons, against 0.64, and 0.87 for holes, against 0.92. Without silica, both were about twice as far off as predicting no change. Against internal photoemission, the conduction edges of insulators other than silica lay 0.5 eV too low on silicon, on average, and 0.5 eV too high on germanium. Barriers for holes were 0.7 eV too high on average, and Al₂O₃'s and HfO₂'s on silicon 0.9 to 2.3 eV too high. Nine of the alloy channels weren't compared, SiGe among them. The channel's gap, which the barrier for electrons subtracts, is unchecked, as are the density, the permittivity and the bonds.", "properties": {}}, "caveats": ["By our own rule, a cell is partly crystallised if its cations' strongest Bragg peak is over half a perfect crystal's. Glassy ones have 0.15 to 0.4 of it, and some lie between.", "The hybrid's gaps of these glasses can miss those of real films by about 2 eV either way. Silica's is 9.9 eV against a measured 8.9 (Afanas'ev and Stesmans, 2000)."], "quench_ps": 14.1, "partly_crystallised": false, "density_g_cm3": 6.656, "optical_permittivity_zz": 3.984, "gap_ev": {"r2scan": 4.178, "hse06": 5.24, "dielectric_dependent_pbe0": 6.015, "dielectric_dependent_pbe0_with_vibrations": 5.642}, "cations": {"Ta": {"anions_around": 5.938, "median_bond_angstrom": 1.984}, "Y": {"anions_around": 7.125, "median_bond_angstrom": 2.343}}, "largest_force_left_ev_angstrom": 0.054, "structure_from_learned_potential": {"lattice_angstrom": [[11.065, 0.0, 0.0], [0.0, 11.065, 0.0], [0.0, 0.0, 11.065]], "sites_fractional": [["O", 0.1008, 0.3114, 0.9004], ["Y", 0.3954, 0.6765, 0.5656], ["O", 0.6779, 0.1902, 0.8752], ["O", 0.5798, 0.3625, 0.9936], ["Y", 0.9178, 0.9928, 0.2913], ["Y", 0.1814, 0.8809, 0.7529], ["O", 0.5329, 0.1038, 0.1765], ["O", 0.4113, 0.5248, 0.1987], ["O", 0.5593, 0.6777, 0.6868], ["O", 0.697, 0.1883, 0.6515], ["Ta", 0.6161, 0.8274, 0.3458], ["O", 0.7862, 0.9838, 0.7073], ["Y", 0.2029, 0.4867, 0.7875], ["O", 0.5015, 0.7835, 0.915], ["Y", 0.6376, 0.8391, 0.7795], ["Ta", 0.0835, 0.4133, 0.3319], ["Ta", 0.1425, 0.2001, 0.7698], ["O", 0.852, 0.1669, 0.2046], ["Ta", 0.7171, 0.3777, 0.8902], ["O", 0.1202, 0.2434, 0.2584], ["O", 0.4587, 0.0642, 0.9341], ["Ta", 0.8162, 0.3165, 0.312], ["O", 0.1653, 0.0007, 0.3885], ["O", 0.2786, 0.6975, 0.7687], ["O", 0.9385, 0.3059, 0.4343], ["O", 0.3229, 0.2415, 0.8503], ["O", 0.7556, 0.4671, 0.3424], ["O", 0.6869, 0.8762, 0.5034], ["O", 0.2827, 0.8779, 0.9307], ["O", 0.3127, 0.4995, 0.6206], ["Ta", 0.3676, 0.3746, 0.5149], ["O", 0.402, 0.2321, 0.5933], ["O", 0.2906, 0.847, 0.5619], ["O", 0.0374, 0.817, 0.8758], ["O", 0.7667, 0.7517, 0.9428], ["O", 0.8818, 0.1122, 0.9446], ["O", 0.5368, 0.0583, 0.4448], ["O", 0.6637, 0.7203, 0.2038], ["Y", 0.698, 0.1594, 0.0723], ["Y", 0.1125, 0.8673, 0.0526], ["Ta", 0.8335, 0.141, 0.7857], ["Ta", 0.3453, 0.7087, 0.9319], ["O", 0.8225, 0.3402, 0.0148], ["O", 0.1474, 0.0746, 0.9171], ["O", 0.7008, 0.1923, 0.4108], ["Y", 0.5088, 0.1821, 0.7655], ["O", 0.037, 0.8497, 0.6152], ["Y", 0.3461, 0.0346, 0.5229], ["Y", 0.4014, 0.3997, 0.0524], ["O", 0.7327, 0.9322, 0.2591], ["O", 0.1604, 0.7835, 0.237], ["O", 0.2276, 0.361, 0.4258], ["O", 0.1985, 0.6698, 0.0333], ["O", 0.7747, 0.5056, 0.5858], ["O", 0.2922, 0.0067, 0.1258], ["Y", 0.138, 0.7918, 0.4325], ["Ta", 0.7582, 0.8229, 0.0949], ["O", 0.1675, 0.5067, 0.2173], ["O", 0.3578, 0.5302, 0.9184], ["O", 0.7357, 0.5372, 0.8268], ["Ta", 0.5388, 0.189, 0.321], ["O", 0.0665, 0.043, 0.1612], ["O", 0.3562, 0.142, 0.3423], ["O", 0.5444, 0.0036, 0.669], ["O", 0.9187, 0.8498, 0.1321], ["O", 0.5816, 0.3808, 0.7487], ["Ta", 0.6338, 0.5216, 0.6657], ["O", 0.6709, 0.9534, 0.0289], ["O", 0.5191, 0.4865, 0.5306], ["O", 0.2388, 0.07, 0.69], ["O", 0.4766, 0.8891, 0.2918], ["O", 0.4686, 0.3444, 0.3682], ["O", 0.2928, 0.2349, 0.097], ["Y", 0.9124, 0.6797, 0.8229], ["O", 0.0422, 0.5249, 0.4494], ["Ta", 0.2728, 0.6499, 0.2096], ["O", 0.2905, 0.659, 0.3855], ["Y", 0.5721, 0.5185, 0.3208], ["O", 0.8551, 0.031, 0.4932], ["O", 0.1421, 0.3299, 0.6627], ["O", 0.8476, 0.3166, 0.7691], ["O", 0.9939, 0.1306, 0.719], ["Y", 0.4725, 0.9174, 0.0861], ["Ta", 0.6826, 0.0621, 0.5448], ["Y", 0.952, 0.4194, 0.6065], ["Ta", 0.3027, 0.1158, 0.9764], ["O", 0.8074, 0.7541, 0.6762], ["Ta", 0.8769, 0.8675, 0.5656], ["O", 0.3918, 0.7389, 0.1152], ["O", 0.9484, 0.3875, 0.2157], ["O", 0.0268, 0.5472, 0.7407], ["O", 0.5499, 0.6877, 0.4204], ["Ta", 0.2104, 0.1003, 0.2556], ["O", 0.646, 0.2972, 0.2241], ["Y", 0.9986, 0.2377, 0.0681], ["O", 0.9294, 0.8182, 0.4108]]}, "structure_after_r2scan": {"lattice_angstrom": [[11.192, -0.251, 0.279], [-0.251, 10.822, -0.173], [0.279, -0.173, 11.018]], "sites_fractional": [["O", 0.1333, 0.3414, 0.9116], ["Y", 0.4053, 0.684, 0.5595], ["O", 0.6817, 0.1873, 0.8766], ["O", 0.5335, 0.3325, 0.9819], ["Y", 0.9213, 0.9942, 0.2853], ["Y", 0.1745, 0.8725, 0.7478], ["O", 0.5412, 0.1019, 0.1977], ["O", 0.4191, 0.5173, 0.1587], ["O", 0.5559, 0.6959, 0.6929], ["O", 0.7613, 0.2107, 0.638], ["Ta", 0.626, 0.8149, 0.3503], ["O", 0.8195, 0.9952, 0.7194], ["Y", 0.1848, 0.5185, 0.7828], ["O", 0.5061, 0.7996, 0.9233], ["Y", 0.6473, 0.8589, 0.7879], ["Ta", 0.0905, 0.4079, 0.3358], ["Ta", 0.1594, 0.2109, 0.7843], ["O", 0.8531, 0.1688, 0.201], ["Ta", 0.6883, 0.3875, 0.9078], ["O", 0.0959, 0.2135, 0.2842], ["O", 0.4561, 0.0524, 0.9465], ["Ta", 0.8204, 0.3388, 0.2919], ["O", 0.1693, 0.9804, 0.3877], ["O", 0.2915, 0.7126, 0.7696], ["O", 0.9308, 0.3365, 0.423], ["O", 0.3236, 0.2146, 0.8697], ["O", 0.7667, 0.4945, 0.3133], ["O", 0.6873, 0.8906, 0.4999], ["O", 0.2613, 0.8914, 0.9337], ["O", 0.2783, 0.5353, 0.5971], ["Ta", 0.3476, 0.3787, 0.5387], ["O", 0.4098, 0.2321, 0.597], ["O", 0.2821, 0.8412, 0.5607], ["O", 0.0437, 0.7649, 0.8689], ["O", 0.7751, 0.7676, 0.9229], ["O", 0.8912, 0.1368, 0.9541], ["O", 0.5348, 0.0739, 0.4608], ["O", 0.6509, 0.7152, 0.1822], ["Y", 0.6982, 0.1656, 0.0793], ["Y", 0.1035, 0.8129, 0.0543], ["Ta", 0.8422, 0.1589, 0.7982], ["Ta", 0.3619, 0.6979, 0.9234], ["O", 0.7669, 0.3732, 0.0488], ["O", 0.1302, 0.0845, 0.9124], ["O", 0.7001, 0.2132, 0.4133], ["Y", 0.5024, 0.1887, 0.7844], ["O", 0.028, 0.8397, 0.6185], ["Y", 0.3343, 0.0349, 0.5166], ["Y", 0.3461, 0.3827, 0.0229], ["O", 0.7381, 0.9231, 0.2538], ["O", 0.1471, 0.7354, 0.2298], ["O", 0.2161, 0.3546, 0.4346], ["O", 0.2105, 0.6332, 0.0045], ["O", 0.7635, 0.5107, 0.6004], ["O", 0.3094, 0.993, 0.1431], ["Y", 0.1296, 0.7619, 0.4301], ["Ta", 0.7588, 0.8217, 0.0844], ["O", 0.1941, 0.4638, 0.1999], ["O", 0.39, 0.5314, 0.8836], ["O", 0.7012, 0.5527, 0.8455], ["Ta", 0.5335, 0.2025, 0.3392], ["O", 0.0807, 0.0169, 0.1522], ["O", 0.3518, 0.1465, 0.3461], ["O", 0.5835, 0.0285, 0.6815], ["O", 0.9165, 0.8361, 0.1255], ["O", 0.5862, 0.3717, 0.7497], ["Ta", 0.6195, 0.5309, 0.6819], ["O", 0.6799, 0.9588, 0.0292], ["O", 0.4931, 0.4869, 0.5747], ["O", 0.2251, 0.0688, 0.687], ["O", 0.4858, 0.8759, 0.3182], ["O", 0.4609, 0.3614, 0.3808], ["O", 0.2519, 0.2058, 0.1005], ["Y", 0.8959, 0.6661, 0.7902], ["O", 0.0678, 0.5563, 0.4152], ["Ta", 0.2819, 0.6271, 0.2063], ["O", 0.3134, 0.6576, 0.3677], ["Y", 0.5773, 0.5081, 0.2706], ["O", 0.8603, 0.0406, 0.4846], ["O", 0.2259, 0.336, 0.6818], ["O", 0.8363, 0.3462, 0.8102], ["O", 0.0001, 0.2042, 0.7181], ["Y", 0.4862, 0.9172, 0.1083], ["Ta", 0.6917, 0.0829, 0.5411], ["Y", 0.9059, 0.3829, 0.6192], ["Ta", 0.2918, 0.0682, 0.9823], ["O", 0.7929, 0.7618, 0.6626], ["Ta", 0.8782, 0.8786, 0.5637], ["O", 0.3749, 0.7454, 0.1079], ["O", 0.9683, 0.3862, 0.2015], ["O", 0.0111, 0.5248, 0.7148], ["O", 0.5691, 0.6615, 0.4124], ["Ta", 0.2107, 0.0909, 0.2613], ["O", 0.6429, 0.309, 0.2341], ["Y", 0.0321, 0.2187, 0.0777], ["O", 0.9317, 0.8221, 0.4077]]}, "run_times": ["r²SCAN and HSE06 on the channel's crystal in our DFT code (8 atoms): 26 s on 16 vCPUs (Intel Xeon).", "melt, quench and vibrations of the glass with PET-MAD, 6 runs (96 atoms): 1,339 to 1,531 s each on 4 vCPUs (AMD EPYC).", "r²SCAN relaxation of the glass in our DFT code, 6 runs (96 atoms): 94 to 526 s each on 16 vCPUs (AMD EPYC, Intel Xeon).", "levels of the glass in our DFT code, once with HSE06 and twice with dielectric-dependent PBE0, 6 runs (96 atoms): 187 to 313 s each on 16 vCPUs (AMD EPYC, Intel Xeon).", "melt and quench of the insulator on the channel with PET-MAD, 10 runs (212 atoms): 615 to 3,014 s each on 16 vCPUs (AMD EPYC, Intel Xeon).", "r²SCAN relaxation of the stack in our DFT code, 10 runs (212 atoms): 126 to 382 s each on 16 vCPUs (AMD EPYC, Intel Xeon)."]}